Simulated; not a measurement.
{"formula": "CeRhGe", "space_group": "Pnma", "property": "a calculation that gave no result", "of": {"calculation": "magnetocrystalline anisotropy", "settings": {"functional": "r2SCAN", "self-consistent": false}}, "method": {"name": "magnetocrystalline anisotropy, for the crystal as relaxed in r²SCAN", "program": "dft"}, "notes": ["The remaining notes are on the crystal's structure and ground state.", "A real form can lie above another if it is made at high pressure or temperature. DFT can also misrank two forms, as r²SCAN puts rutile above anatase, and hcp Co above bcc.", "r²SCAN leaves the 4f electron of trivalent Ce at the Fermi level, which can make an insulator a metal. A partly filled 4f shell has several states in r²SCAN, and a calculation can end in one that is up to 0.1 eV per atom above the lowest.", "r²SCAN can give a metal moments that are too large, or that the real one lacks, and can choose the wrong order."], "caution": "The crystal's structure or ground state is in some doubt; see the notes after the results.", "structure": {"cell": {"a": 7.481, "b": 4.453, "c": 7.023}, "sites": [["Ce", "4c", 0.0147, 0.25, 0.1724], ["Rh", "4c", 0.3657, 0.25, 0.9318], ["Ge", "4c", 0.1982, 0.25, 0.6122]], "relaxed_in": "r²SCAN", "starting_structure": "a measured one from the Crystallography Open Database"}, "ground_state": {"method": "r²SCAN", "program": "dft", "energy_above_hull_meV_per_atom": 25, "magnetic_order": "antiferromagnetic", "kind_of_order_is_decided_in_this_method": false}, "notes_on_the_results": {"notes": ["The anisotropy is not settled, since the spins' response to spin–orbit coupling could not be solved.", "The remaining notes are on the crystal's structure and ground state.", "Started from a learned potential's guess instead, DFT relaxes the crystal into another form, with space group Pnma and 19.77 Å³ per atom, which is 3 meV per atom lower.", "The crystal lies 25 meV per atom above another structure of this formula, one from Alexandria in space group Pmmn."]}, "run_times": {"this_calculation": ["r²SCAN single point with force-theorem magnetic anisotropy, stopped by an error (12 atoms, 250 k-points, spin-polarised): 4.9 min on 16 vCPUs (AMD EPYC)."]}}